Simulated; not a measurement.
{"formula": "Li4Sm3Ge4", "space_group": "Immm", "property": "plasma frequency and Fermi velocity", "method": {"name": "r²SCAN", "program": "Our DFT code and BoltzTraP2 26.3.1", "known_error": "In our tests on 28 metals, its plasma frequencies missed the measured ones by 13% in the median and were mostly too high, most of all in the magnets Fe and FeSn, at 1.7 and 2.6 times the measured."}, "notes": ["BoltzTraP2 interpolated the bands from 1173 irreducible k-points. The sums over the Fermi surface are at 300 K, without spin–orbit coupling. The plasma frequency is Drude's, unscreened. All electrons are taken to have one mean free path λ, which isn't calculated. Correlations that make electrons heavier are left out.", "The remaining notes are on the crystal's structure and ground state.", "Sm is calculated as trivalent, with its 4f electrons held in the core, so their moment and levels are left out. Its PAW file is pslibrary's, regenerated with an added f projector that was set by agreement with VASP."], "structure": {"cell": {"a": 4.373, "b": 6.771, "c": 14.551}, "sites": [["Li", "8l", 0, 0.3094, 0.3282], ["Sm", "2a", 0, 0, 0], ["Sm", "4j", 0.5, 0, 0.3692], ["Ge", "4h", 0, 0.1857, 0.5], ["Ge", "4i", 0, 0, 0.2134]], "relaxed_in": "r²SCAN", "starting_structure": "a measured one from the Crystallography Open Database"}, "values": {"plasma_frequency_eV": 2.78, "rms_fermi_velocity_1e5_m_per_s": 5.16, "resistivity_times_mean_free_path_1e-16_ohm_m2": 34.5, "lowest_plasma_frequency_eV": 2.22, "highest_plasma_frequency_eV": 3.45, "resistivity_times_mean_free_path_along_best_axis_1e-16_ohm_m2": 22.4, "resistivity_times_mean_free_path_along_worst_axis_1e-16_ohm_m2": 55.8}, "ground_state": {"method": "r²SCAN", "program": "our DFT code", "energy_above_hull_meV_per_atom": 0, "magnetic_order_without_4f_moments": "none"}, "notes_on_the_results": {"notes": ["The plasma frequency is 3.45 eV along a, 2.50 along c and 2.22 along b, with a root mean square of 2.78. On their own k-mesh, these sums have 0.22 states per eV and atom at the Fermi level.", "The resistivity times λ is 22.4 × 10⁻¹⁶ Ω m² along a, 40.8 along c and 55.8 along b, with a harmonic mean of 34.5."]}, "run_times": {"this_property": ["Our DFT code, r²SCAN single point with band energies, 7 runs (11 atoms, 240 k-points): from 8 s (bands at 77 k-points) to 29 s (bands at 1,173 k-points) on 16 vCPUs (AMD EPYC), summing to 1.9 min.", "BoltzTraP2, band interpolation and Boltzmann transport, 4 runs (11 atoms, 4 bands): from 4 s (77 irreducible k-points) to 13 s (1,173 irreducible k-points) on 4 vCPUs (AMD EPYC), summing to 28 s.", "Together these used 32 vCPU-minutes."]}}